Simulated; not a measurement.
{"material": "amorphous La₀.₉Sr₀.₁O₁.₄₅ on GaN", "family": "amorphous insulators on GaN and silicon carbide", "design": {"channel": "GaN", "host": "La", "guest": "Sr", "share": 0.1, "nitrogen": 0}, "what": "one periodic stack of amorphous La₀.₉Sr₀.₁O₁.₄₅ and GaN(0001), with two interfaces", "formula": "Ga120La36Sr4H18N120O67", "method": "Quenched from the melt with the learned potential PET-MAD, and partly relaxed in r²SCAN with the channel's inner planes held. The barriers use this stack's line-up, HSE06 edges for the channel, and dielectric-dependent PBE0 edges for the vibrating glass. The channel is two mirrored halves, whose backs are capped with hydrogen and face each other across a gap.", "check_against_measurements": {"summary": "Barriers for holes were compared with 18 photoemission values from three groups, mostly of simple oxides on GaN. A change of insulator within one group's values was 0.63 eV off, against 1.03 eV for predicting no change, but among the metal oxides alone it was hardly better than predicting no change. Barriers for electrons failed the same check (1.6 eV off, no better than no change), and oxynitrides, the interface's own dipole and the other properties are unchecked.", "properties": {"barrier for holes": {"bar": "missed, with an error in a change of 0.63 eV, where 0.5 was allowed and predicting no change gives 1.03", "least_change_taken_as_resolved": "0.65 eV"}}, "failed": {"barrier for electrons": "an error in a change of 1.63 eV, against a bar of 0.50 and 1.60 for predicting no change"}}, "known_limit": "Against 12 measured cases on GaN and SiC, ten of this method's conduction edges were within about 0.8 eV, as often high as low. MgO's was about 3 eV too low, and that of an oxide of Al and Ti 1.5 eV too high. So a change in the barrier for electrons between insulators was no better than predicting none.", "caveats": ["By our own rule, a cell is partly crystallised if its cations' strongest Bragg peak is over half a perfect crystal's. Glassy ones have 0.15 to 0.4 of it, and some lie between.", "The hybrid's gaps of these glasses can miss those of real films by about 2 eV either way. Silica's is 9.9 eV against a measured 8.9 (Afanas'ev and Stesmans, 2000), and MgO's barriers on GaN are 2.3 eV for holes and 0.1 for electrons, against a measured 1.2 and 2.8 (Supardan and colleagues, 2019)."], "caution": "Some of these results are doubtful; see the notes after them.", "against_photoemission": "This very pair wasn't compared. In the check's La₂O₃ on GaN, the barrier for holes is 0.97 eV below one group's measured value. This design may miss by another amount.", "quench_ps": 13.8, "partly_crystallised": false, "strongest_bragg_peak_of_the_cations": 0.349, "barriers_ev": {"electrons": 1.507, "holes": 0.046}, "r2scan_gap_at_one_k_point_ev": 1.713, "largest_force_left_ev_angstrom": 0.11, "structure_from_learned_potential": {"lattice_angstrom": [[9.567, 5.524, 0.0], [-9.567, 5.524, 0.0], [0.0, 0.0, 49.384]], "sites_fractional": [["Ga", 0.9952, 0.49, 0.5701], ["Ga", 0.1684, 0.827, 0.5705], ["Ga", 0.0105, 0.0019, 0.5694], ["Ga", 0.1647, 0.3306, 0.5718], ["Ga", 0.3415, 0.6686, 0.5684], ["Ga", 0.3424, 0.1669, 0.5685], ["Ga", 0.4965, 0.5014, 0.5678], ["Ga", 0.6756, 0.8557, 0.5679], ["Ga", 0.5002, 0.9985, 0.5591], ["Ga", 0.6662, 0.3373, 0.5599], ["Ga", 0.8305, 0.6678, 0.5723], ["Ga", 0.8228, 0.1478, 0.5661], ["N", 0.1657, 0.6596, 0.5569], ["N", 0.3308, 0.9951, 0.5544], ["N", 0.176, 0.1698, 0.5566], ["N", 0.3279, 0.4965, 0.5553], ["N", 0.5036, 0.8345, 0.553], ["N", 0.5008, 0.3367, 0.5535], ["N", 0.6671, 0.6759, 0.5579], ["N", 0.848, 0.9993, 0.5525], ["N", 0.6668, 0.1694, 0.554], ["N", 0.8347, 0.504, 0.556], ["N", 0.0019, 0.8287, 0.5573], ["N", 0.9928, 0.3219, 0.5566], ["Ga", 0.1668, 0.6661, 0.5166], ["Ga", 0.3297, 0.999, 0.5145], ["Ga", 0.1669, 0.1676, 0.5166], ["Ga", 0.3315, 0.4986, 0.516], ["Ga", 0.5001, 0.8303, 0.5137], ["Ga", 0.4976, 0.3336, 0.5141], ["Ga", 0.6676, 0.6682, 0.5167], ["Ga", 0.8357, 0.9992, 0.5142], ["Ga", 0.6687, 0.1675, 0.5131], ["Ga", 0.8369, 0.5041, 0.5152], ["Ga", 0.0, 0.833, 0.5169], ["Ga", 0.0008, 0.3325, 0.5164], ["N", 0.0, 0.5, 0.5026], ["N", 0.1667, 0.8333, 0.5026], ["N", 0.0, 0.0, 0.5026], ["N", 0.1667, 0.3333, 0.5026], ["N", 0.3333, 0.6667, 0.5026], ["N", 0.3333, 0.1667, 0.5026], ["N", 0.5, 0.5, 0.5026], ["N", 0.6667, 0.8333, 0.5026], ["N", 0.5, 0.0, 0.5026], ["N", 0.6667, 0.3333, 0.5026], ["N", 0.8333, 0.6667, 0.5026], ["N", 0.8333, 0.1667, 0.5026], ["Ga", 0.0, 0.5, 0.463], ["Ga", 0.1667, 0.8333, 0.463], ["Ga", 0.0, 0.0, 0.463], ["Ga", 0.1667, 0.3333, 0.463], ["Ga", 0.3333, 0.6667, 0.463], ["Ga", 0.3333, 0.1667, 0.463], ["Ga", 0.5, 0.5, 0.463], ["Ga", 0.6667, 0.8333, 0.463], ["Ga", 0.5, 0.0, 0.463], ["Ga", 0.6667, 0.3333, 0.463], ["Ga", 0.8333, 0.6667, 0.463], ["Ga", 0.8333, 0.1667, 0.463], ["N", 0.1667, 0.6667, 0.45], ["N", 0.3333, 1.0, 0.45], ["N", 0.1667, 0.1667, 0.45], ["N", 0.3333, 0.5, 0.45], ["N", 0.5, 0.8333, 0.45], ["N", 0.5, 0.3333, 0.45], ["N", 0.6667, 0.6667, 0.45], ["N", 0.8333, 1.0, 0.45], ["N", 0.6667, 0.1667, 0.45], ["N", 0.8333, 0.5, 0.45], ["N", 0.0, 0.8333, 0.45], ["N", 1.0, 0.3333, 0.45], ["Ga", 0.1667, 0.6667, 0.4104], ["Ga", 0.3333, 1.0, 0.4104], ["Ga", 0.1667, 0.1667, 0.4104], ["Ga", 0.3333, 0.5, 0.4104], ["Ga", 0.5, 0.8333, 0.4104], ["Ga", 0.5, 0.3333, 0.4104], ["Ga", 0.6667, 0.6667, 0.4104], ["Ga", 0.8333, 1.0, 0.4104], ["Ga", 0.6667, 0.1667, 0.4104], ["Ga", 0.8333, 0.5, 0.4104], ["Ga", 0.0, 0.8333, 0.4104], ["Ga", 1.0, 0.3333, 0.4104], ["N", 0.0, 0.5, 0.3974], ["N", 0.1667, 0.8333, 0.3974], ["N", 0.0, 0.0, 0.3974], ["N", 0.1667, 0.3333, 0.3974], ["N", 0.3333, 0.6667, 0.3974], ["N", 0.3333, 0.1667, 0.3974], ["N", 0.5, 0.5, 0.3974], ["N", 0.6667, 0.8333, 0.3974], ["N", 0.5, 0.0, 0.3974], ["N", 0.6667, 0.3333, 0.3974], ["N", 0.8333, 0.6667, 0.3974], ["N", 0.8333, 0.1667, 0.3974], ["Ga", 0.0, 0.5, 0.3578], ["Ga", 0.1667, 0.8333, 0.3578], ["Ga", 0.0, 0.0, 0.3578], ["Ga", 0.1667, 0.3333, 0.3578], ["Ga", 0.3333, 0.6667, 0.3578], ["Ga", 0.3333, 0.1667, 0.3578], ["Ga", 0.5, 0.5, 0.3578], ["Ga", 0.6667, 0.8333, 0.3578], ["Ga", 0.5, 0.0, 0.3578], ["Ga", 0.6667, 0.3333, 0.3578], ["Ga", 0.8333, 0.6667, 0.3578], ["Ga", 0.8333, 0.1667, 0.3578], ["N", 0.1667, 0.6667, 0.3448], ["N", 0.3333, 1.0, 0.3448], ["N", 0.1667, 0.1667, 0.3448], ["N", 0.3333, 0.5, 0.3448], ["N", 0.5, 0.8333, 0.3448], ["N", 0.5, 0.3333, 0.3448], ["N", 0.6667, 0.6667, 0.3448], ["N", 0.8333, 1.0, 0.3448], ["N", 0.6667, 0.1667, 0.3448], ["N", 0.8333, 0.5, 0.3448], ["N", 0.0, 0.8333, 0.3448], ["N", 1.0, 0.3333, 0.3448], ["H", 0.3333, 1.0, 0.3242], ["H", 0.1667, 0.1667, 0.3242], ["H", 0.3333, 0.5, 0.3242], ["H", 0.5, 0.8333, 0.3242], ["H", 0.6667, 0.6667, 0.3242], ["H", 0.6667, 0.1667, 0.3242], ["H", 0.8333, 0.5, 0.3242], ["H", 0.0, 0.8333, 0.3242], ["H", 1.0, 0.3333, 0.3242], ["Ga", 0.9987, 0.5125, 0.9977], ["Ga", 0.1641, 0.8314, 0.0098], ["Ga", 0.0094, 0.9982, 0.9987], ["Ga", 0.1706, 0.3387, 0.9966], ["Ga", 0.3295, 0.6664, 0.9984], ["Ga", 0.3313, 0.1681, 0.0066], ["Ga", 0.4967, 0.5025, 0.9979], ["Ga", 0.6835, 0.8352, 0.999], ["Ga", 0.5029, 0.9949, 0.9976], ["Ga", 0.6663, 0.3339, 0.9981], ["Ga", 0.8319, 0.6634, 0.0116], ["Ga", 0.8416, 0.1675, 0.9988], ["N", 0.1668, 0.6669, 0.0148], ["N", 0.335, 0.0003, 0.0126], ["N", 0.1665, 0.1706, 0.0132], ["N", 0.3337, 0.5027, 0.0123], ["N", 0.5072, 0.8312, 0.0111], ["N", 0.4998, 0.335, 0.0121], ["N", 0.6639, 0.6625, 0.0145], ["N", 0.8447, 0.0024, 0.013], ["N", 0.6675, 0.1657, 0.0111], ["N", 0.8297, 0.4947, 0.0145], ["N", 0.9984, 0.832, 0.016], ["N", 0.0039, 0.3432, 0.0107], ["Ga", 0.1668, 0.6629, 0.0539], ["Ga", 0.3369, 0.0016, 0.0542], ["Ga", 0.1646, 0.1681, 0.053], ["Ga", 0.3327, 0.4997, 0.0517], ["Ga", 0.5008, 0.8325, 0.0514], ["Ga", 0.5026, 0.3364, 0.0527], ["Ga", 0.6623, 0.6664, 0.054], ["Ga", 0.8343, 0.0006, 0.0522], ["Ga", 0.6676, 0.1664, 0.0514], ["Ga", 0.8334, 0.4956, 0.054], ["Ga", 0.0, 0.8359, 0.0556], ["Ga", 0.001, 0.3345, 0.0511], ["N", 0.0, 0.5, 0.0656], ["N", 0.1667, 0.8333, 0.0656], ["N", 0.0, 0.0, 0.0656], ["N", 0.1667, 0.3333, 0.0656], ["N", 0.3333, 0.6667, 0.0656], ["N", 0.3333, 0.1667, 0.0656], ["N", 0.5, 0.5, 0.0656], ["N", 0.6667, 0.8333, 0.0656], ["N", 0.5, 0.0, 0.0656], ["N", 0.6667, 0.3333, 0.0656], ["N", 0.8333, 0.6667, 0.0656], ["N", 0.8333, 0.1667, 0.0656], ["Ga", 0.0, 0.5, 0.1052], ["Ga", 0.1667, 0.8333, 0.1052], ["Ga", 0.0, 0.0, 0.1052], ["Ga", 0.1667, 0.3333, 0.1052], ["Ga", 0.3333, 0.6667, 0.1052], ["Ga", 0.3333, 0.1667, 0.1052], ["Ga", 0.5, 0.5, 0.1052], ["Ga", 0.6667, 0.8333, 0.1052], ["Ga", 0.5, 0.0, 0.1052], ["Ga", 0.6667, 0.3333, 0.1052], ["Ga", 0.8333, 0.6667, 0.1052], ["Ga", 0.8333, 0.1667, 0.1052], ["N", 0.1667, 0.6667, 0.1181], ["N", 0.3333, 1.0, 0.1181], ["N", 0.1667, 0.1667, 0.1181], ["N", 0.3333, 0.5, 0.1181], ["N", 0.5, 0.8333, 0.1181], ["N", 0.5, 0.3333, 0.1181], ["N", 0.6667, 0.6667, 0.1181], ["N", 0.8333, 1.0, 0.1181], ["N", 0.6667, 0.1667, 0.1181], ["N", 0.8333, 0.5, 0.1181], ["N", 0.0, 0.8333, 0.1181], ["N", 1.0, 0.3333, 0.1181], ["Ga", 0.1667, 0.6667, 0.1578], ["Ga", 0.3333, 1.0, 0.1578], ["Ga", 0.1667, 0.1667, 0.1578], ["Ga", 0.3333, 0.5, 0.1578], ["Ga", 0.5, 0.8333, 0.1578], ["Ga", 0.5, 0.3333, 0.1578], ["Ga", 0.6667, 0.6667, 0.1578], ["Ga", 0.8333, 1.0, 0.1578], ["Ga", 0.6667, 0.1667, 0.1578], ["Ga", 0.8333, 0.5, 0.1578], ["Ga", 0.0, 0.8333, 0.1578], ["Ga", 1.0, 0.3333, 0.1578], ["N", 0.0, 0.5, 0.1707], ["N", 0.1667, 0.8333, 0.1707], ["N", 0.0, 0.0, 0.1707], ["N", 0.1667, 0.3333, 0.1707], ["N", 0.3333, 0.6667, 0.1707], ["N", 0.3333, 0.1667, 0.1707], ["N", 0.5, 0.5, 0.1707], ["N", 0.6667, 0.8333, 0.1707], ["N", 0.5, 0.0, 0.1707], ["N", 0.6667, 0.3333, 0.1707], ["N", 0.8333, 0.6667, 0.1707], ["N", 0.8333, 0.1667, 0.1707], ["Ga", 0.0, 0.5, 0.2104], ["Ga", 0.1667, 0.8333, 0.2104], ["Ga", 0.0, 0.0, 0.2104], ["Ga", 0.1667, 0.3333, 0.2104], ["Ga", 0.3333, 0.6667, 0.2104], ["Ga", 0.3333, 0.1667, 0.2104], ["Ga", 0.5, 0.5, 0.2104], ["Ga", 0.6667, 0.8333, 0.2104], ["Ga", 0.5, 0.0, 0.2104], ["Ga", 0.6667, 0.3333, 0.2104], ["Ga", 0.8333, 0.6667, 0.2104], ["Ga", 0.8333, 0.1667, 0.2104], ["N", 0.1667, 0.6667, 0.2233], ["N", 0.3333, 1.0, 0.2233], ["N", 0.1667, 0.1667, 0.2233], ["N", 0.3333, 0.5, 0.2233], ["N", 0.5, 0.8333, 0.2233], ["N", 0.5, 0.3333, 0.2233], ["N", 0.6667, 0.6667, 0.2233], ["N", 0.8333, 1.0, 0.2233], ["N", 0.6667, 0.1667, 0.2233], ["N", 0.8333, 0.5, 0.2233], ["N", 0.0, 0.8333, 0.2233], ["N", 1.0, 0.3333, 0.2233], ["H", 0.3333, 1.0, 0.244], ["H", 0.1667, 0.1667, 0.244], ["H", 0.3333, 0.5, 0.244], ["H", 0.5, 0.8333, 0.244], ["H", 0.6667, 0.6667, 0.244], ["H", 0.6667, 0.1667, 0.244], ["H", 0.8333, 0.5, 0.244], ["H", 0.0, 0.8333, 0.244], ["H", 1.0, 0.3333, 0.244], ["O", 0.1738, 0.7296, 0.8408], ["O", 0.6668, 0.0693, 0.7789], ["La", 0.8873, 0.1034, 0.6306], ["O", 0.888, 0.3096, 0.913], ["La", 0.0408, 0.6502, 0.7002], ["O", 0.6134, 0.2127, 0.8959], ["Sr", 0.8061, 0.4532, 0.8894], ["O", 0.9229, 0.3916, 0.7886], ["O", 0.1571, 0.3291, 0.6095], ["O", 0.0968, 0.6232, 0.8995], ["O", 0.7005, 0.9376, 0.9105], ["La", 0.8766, 0.0795, 0.7649], ["O", 0.2858, 0.8457, 0.7139], ["O", 0.9061, 0.8017, 0.9151], ["La", 0.3769, 0.3837, 0.9223], ["La", 0.6795, 0.2372, 0.8118], ["O", 0.173, 0.5339, 0.7032], ["La", 0.428, 0.1134, 0.8687], ["O", 0.0076, 0.6232, 0.6534], ["La", 0.4194, 0.9872, 0.6289], ["O", 0.3232, 0.2758, 0.7106], ["O", 0.3692, 0.4224, 0.7973], ["La", 0.4077, 0.7121, 0.6919], ["O", 0.3889, 0.3122, 0.8725], ["O", 0.8844, 0.2409, 0.73], ["O", 0.3751, 0.8335, 0.7873], ["La", 0.3373, 0.2964, 0.6322], ["O", 0.0292, 0.866, 0.6857], ["O", 0.9918, 0.5772, 0.9637], ["La", 0.7622, 0.6195, 0.9476], ["O", 0.5634, 0.1862, 0.7222], ["La", 0.1345, 0.378, 0.798], ["La", 0.2458, 0.9272, 0.8047], ["La", 0.6757, 0.1723, 0.938], ["O", 0.6098, 0.464, 0.7456], ["O", 0.7438, 0.8451, 0.7942], ["La", 0.5156, 0.4525, 0.8309], ["O", 0.6135, 0.9304, 0.7088], ["La", 0.9406, 0.0306, 0.934], ["La", 0.0776, 0.8104, 0.8803], ["O", 0.355, 0.7991, 0.6564], ["La", 0.928, 0.9137, 0.8248], ["O", 0.0084, 0.1446, 0.8084], ["O", 0.7993, 0.8728, 0.6465], ["La", 0.7894, 0.3766, 0.7469], ["O", 0.6739, 0.3598, 0.9616], ["O", 0.4708, 0.2218, 0.8228], ["La", 0.7974, 0.4374, 0.6379], ["La", 0.0939, 0.4634, 0.9346], ["La", 0.3732, 0.2891, 0.7597], ["O", 0.478, 0.9791, 0.961], ["O", 0.3349, 0.556, 0.9101], ["La", 0.7254, 0.1672, 0.6914], ["O", 0.7348, 0.8174, 0.9643], ["O", 0.3573, 0.5269, 0.6554], ["O", 0.9704, 0.4589, 0.6065], ["La", 0.5758, 0.4308, 0.6981], ["O", 0.5187, 0.6876, 0.8494], ["O", 0.1774, 0.4179, 0.8457], ["La", 0.8131, 0.8843, 0.6947], ["O", 0.1896, 0.3398, 0.9601], ["O", 0.3925, 0.703, 0.604], ["O", 0.583, 0.0355, 0.8412], ["O", 0.7149, 0.4948, 0.803], ["La", 0.1469, 0.2037, 0.8631], ["O", 0.5188, 0.5278, 0.9615], ["La", 0.9409, 0.5732, 0.8204], ["O", 0.9348, 0.1396, 0.6783], ["O", 0.196, 0.838, 0.6077], ["O", 0.013, 0.0105, 0.6067], ["La", 0.1112, 0.3094, 0.7098], ["La", 0.7163, 0.7652, 0.8835], ["Sr", 0.7813, 0.1367, 0.8746], ["O", 0.9195, 0.6076, 0.7413], ["O", 0.2859, 0.9528, 0.9016], ["La", 0.791, 0.6885, 0.7648], ["O", 0.2899, 0.6721, 0.9629], ["La", 0.2779, 0.6225, 0.8681], ["O", 0.7936, 0.4205, 0.6926], ["Sr", 0.512, 0.7611, 0.941], ["O", 0.4809, 0.4729, 0.6038], ["O", 0.851, 0.1502, 0.9624], ["Sr", 0.2234, 0.8481, 0.945], ["La", 0.554, 0.8538, 0.8131], ["O", 0.3179, 0.0751, 0.657], ["O", 0.8561, 0.691, 0.8548], ["O", 0.7105, 0.0073, 0.5944], ["La", 0.2009, 0.58, 0.6307], ["O", 0.0701, 0.9749, 0.9657], ["O", 0.8218, 0.3629, 0.8471], ["La", 0.2555, 0.0302, 0.7003], ["O", 0.6165, 0.6613, 0.6887], ["O", 0.6394, 0.55, 0.9096], ["La", 0.5898, 0.6471, 0.6361], ["O", 0.1411, 0.2725, 0.7558], ["O", 0.8176, 0.6504, 0.6099], ["La", 0.4706, 0.9723, 0.7461], ["O", 0.3254, 0.062, 0.7645], ["O", 0.0033, 0.7888, 0.7967], ["O", 0.5827, 0.4336, 0.6512], ["O", 0.3974, 0.165, 0.6034], ["O", 0.1346, 0.2093, 0.9079], ["O", 0.7162, 0.1846, 0.6447], ["La", 0.0106, 0.8333, 0.6352], ["O", 0.8951, 0.9938, 0.8656], ["O", 0.8718, 0.901, 0.7406], ["O", 0.1673, 0.0021, 0.8461]]}, "structure_after_r2scan": {"lattice_angstrom": [[9.567, 5.524, 0.0], [-9.567, 5.524, 0.0], [0.0, 0.0, 49.384]], "sites_fractional": [["Ga", 0.9898, 0.4889, 0.5707], ["Ga", 0.1699, 0.8298, 0.5712], ["Ga", 0.0065, 0.0034, 0.5699], ["Ga", 0.1626, 0.331, 0.5713], ["Ga", 0.3369, 0.6649, 0.5684], ["Ga", 0.3413, 0.1654, 0.5689], ["Ga", 0.4934, 0.5007, 0.568], ["Ga", 0.6682, 0.8506, 0.5664], ["Ga", 0.513, 0.9987, 0.565], ["Ga", 0.6646, 0.3388, 0.5605], ["Ga", 0.8298, 0.6698, 0.572], ["Ga", 0.8203, 0.1531, 0.5648], ["N", 0.1619, 0.6588, 0.5572], ["N", 0.3397, 0.9956, 0.556], ["N", 0.1738, 0.1683, 0.5565], ["N", 0.3257, 0.4952, 0.5546], ["N", 0.4972, 0.8296, 0.5525], ["N", 0.4987, 0.3368, 0.5537], ["N", 0.6653, 0.6744, 0.5572], ["N", 0.8427, 0.0001, 0.5531], ["N", 0.666, 0.1734, 0.5528], ["N", 0.8328, 0.5057, 0.5556], ["N", 0.0023, 0.8323, 0.5573], ["N", 0.9918, 0.3242, 0.556], ["Ga", 0.1663, 0.666, 0.5172], ["Ga", 0.3328, 0.9987, 0.5162], ["Ga", 0.1672, 0.1675, 0.5169], ["Ga", 0.3314, 0.4989, 0.516], ["Ga", 0.4989, 0.8316, 0.5141], ["Ga", 0.4975, 0.3336, 0.5146], ["Ga", 0.6671, 0.6679, 0.5168], ["Ga", 0.8355, 0.9993, 0.5146], ["Ga", 0.6666, 0.1667, 0.5134], ["Ga", 0.8363, 0.5038, 0.5155], ["Ga", 0.0005, 0.8334, 0.5173], ["Ga", 0.0007, 0.3331, 0.5164], ["N", 0.0, 0.5, 0.5026], ["N", 0.1667, 0.8333, 0.5026], ["N", 0.0, 0.0, 0.5026], ["N", 0.1667, 0.3333, 0.5026], ["N", 0.3333, 0.6667, 0.5026], ["N", 0.3333, 0.1667, 0.5026], ["N", 0.5, 0.5, 0.5026], ["N", 0.6667, 0.8333, 0.5026], ["N", 0.5, 0.0, 0.5026], ["N", 0.6667, 0.3333, 0.5026], ["N", 0.8333, 0.6667, 0.5026], ["N", 0.8333, 0.1667, 0.5026], ["Ga", 0.0, 0.5, 0.463], ["Ga", 0.1667, 0.8333, 0.463], ["Ga", 0.0, 0.0, 0.463], ["Ga", 0.1667, 0.3333, 0.463], ["Ga", 0.3333, 0.6667, 0.463], ["Ga", 0.3333, 0.1667, 0.463], ["Ga", 0.5, 0.5, 0.463], ["Ga", 0.6667, 0.8333, 0.463], ["Ga", 0.5, 0.0, 0.463], ["Ga", 0.6667, 0.3333, 0.463], ["Ga", 0.8333, 0.6667, 0.463], ["Ga", 0.8333, 0.1667, 0.463], ["N", 0.1667, 0.6667, 0.45], ["N", 0.3333, 1.0, 0.45], ["N", 0.1667, 0.1667, 0.45], ["N", 0.3333, 0.5, 0.45], ["N", 0.5, 0.8333, 0.45], ["N", 0.5, 0.3333, 0.45], ["N", 0.6667, 0.6667, 0.45], ["N", 0.8333, 1.0, 0.45], ["N", 0.6667, 0.1667, 0.45], ["N", 0.8333, 0.5, 0.45], ["N", 0.0, 0.8333, 0.45], ["N", 1.0, 0.3333, 0.45], ["Ga", 0.1667, 0.6667, 0.4104], ["Ga", 0.3333, 1.0, 0.4104], ["Ga", 0.1667, 0.1667, 0.4104], ["Ga", 0.3333, 0.5, 0.4104], ["Ga", 0.5, 0.8333, 0.4104], ["Ga", 0.5, 0.3333, 0.4104], ["Ga", 0.6667, 0.6667, 0.4104], ["Ga", 0.8333, 1.0, 0.4104], ["Ga", 0.6667, 0.1667, 0.4104], ["Ga", 0.8333, 0.5, 0.4104], ["Ga", 0.0, 0.8333, 0.4104], ["Ga", 1.0, 0.3333, 0.4104], ["N", 0.0, 0.5, 0.3974], ["N", 0.1667, 0.8333, 0.3974], ["N", 0.0, 0.0, 0.3974], ["N", 0.1667, 0.3333, 0.3974], ["N", 0.3333, 0.6667, 0.3974], ["N", 0.3333, 0.1667, 0.3974], ["N", 0.5, 0.5, 0.3974], ["N", 0.6667, 0.8333, 0.3974], ["N", 0.5, 0.0, 0.3974], ["N", 0.6667, 0.3333, 0.3974], ["N", 0.8333, 0.6667, 0.3974], ["N", 0.8333, 0.1667, 0.3974], ["Ga", 0.0, 0.5, 0.3578], ["Ga", 0.1667, 0.8333, 0.3578], ["Ga", 0.0, 0.0, 0.3578], ["Ga", 0.1667, 0.3333, 0.3578], ["Ga", 0.3333, 0.6667, 0.3578], ["Ga", 0.3333, 0.1667, 0.3578], ["Ga", 0.5, 0.5, 0.3578], ["Ga", 0.6667, 0.8333, 0.3578], ["Ga", 0.5, 0.0, 0.3578], ["Ga", 0.6667, 0.3333, 0.3578], ["Ga", 0.8333, 0.6667, 0.3578], ["Ga", 0.8333, 0.1667, 0.3578], ["N", 0.1667, 0.6667, 0.3448], ["N", 0.3333, 1.0, 0.3448], ["N", 0.1667, 0.1667, 0.3448], ["N", 0.3333, 0.5, 0.3448], ["N", 0.5, 0.8333, 0.3448], ["N", 0.5, 0.3333, 0.3448], ["N", 0.6667, 0.6667, 0.3448], ["N", 0.8333, 1.0, 0.3448], ["N", 0.6667, 0.1667, 0.3448], ["N", 0.8333, 0.5, 0.3448], ["N", 0.0, 0.8333, 0.3448], ["N", 1.0, 0.3333, 0.3448], ["H", 0.3333, 1.0, 0.3242], ["H", 0.1667, 0.1667, 0.3242], ["H", 0.3333, 0.5, 0.3242], ["H", 0.5, 0.8333, 0.3242], ["H", 0.6667, 0.6667, 0.3242], ["H", 0.6667, 0.1667, 0.3242], ["H", 0.8333, 0.5, 0.3242], ["H", 0.0, 0.8333, 0.3242], ["H", 1.0, 0.3333, 0.3242], ["Ga", 0.996, 0.513, 0.9978], ["Ga", 0.162, 0.831, 0.0079], ["Ga", 0.0056, 0.9996, 0.9978], ["Ga", 0.167, 0.34, 0.9962], ["Ga", 0.3243, 0.6655, 0.9982], ["Ga", 0.3288, 0.1685, 0.0057], ["Ga", 0.4924, 0.5024, 0.9979], ["Ga", 0.6778, 0.8363, 0.9986], ["Ga", 0.498, 0.9952, 0.9971], ["Ga", 0.6635, 0.3347, 0.9976], ["Ga", 0.8319, 0.6636, 0.0097], ["Ga", 0.8374, 0.1694, 0.9981], ["N", 0.1636, 0.6672, 0.0151], ["N", 0.3319, 0.0007, 0.0128], ["N", 0.164, 0.1709, 0.0129], ["N", 0.3303, 0.503, 0.0126], ["N", 0.5028, 0.8315, 0.0111], ["N", 0.497, 0.3356, 0.0123], ["N", 0.6639, 0.664, 0.0137], ["N", 0.8411, 0.0037, 0.0125], ["N", 0.6638, 0.1657, 0.0111], ["N", 0.8268, 0.4946, 0.0146], ["N", 0.9972, 0.8333, 0.0153], ["N", 0.0006, 0.3433, 0.0109], ["Ga", 0.1665, 0.6638, 0.0537], ["Ga", 0.336, 0.0012, 0.0536], ["Ga", 0.1644, 0.1683, 0.0525], ["Ga", 0.3321, 0.4999, 0.0515], ["Ga", 0.5003, 0.8325, 0.051], ["Ga", 0.502, 0.336, 0.0523], ["Ga", 0.6629, 0.6664, 0.0532], ["Ga", 0.8342, 0.001, 0.0516], ["Ga", 0.667, 0.1664, 0.051], ["Ga", 0.8331, 0.4961, 0.0536], ["Ga", 0.9999, 0.8356, 0.0548], ["Ga", 0.0005, 0.3347, 0.0507], ["N", 0.0, 0.5, 0.0656], ["N", 0.1667, 0.8333, 0.0656], ["N", 0.0, 0.0, 0.0656], ["N", 0.1667, 0.3333, 0.0656], ["N", 0.3333, 0.6667, 0.0656], ["N", 0.3333, 0.1667, 0.0656], ["N", 0.5, 0.5, 0.0656], ["N", 0.6667, 0.8333, 0.0656], ["N", 0.5, 0.0, 0.0656], ["N", 0.6667, 0.3333, 0.0656], ["N", 0.8333, 0.6667, 0.0656], ["N", 0.8333, 0.1667, 0.0656], ["Ga", 0.0, 0.5, 0.1052], ["Ga", 0.1667, 0.8333, 0.1052], ["Ga", 0.0, 0.0, 0.1052], ["Ga", 0.1667, 0.3333, 0.1052], ["Ga", 0.3333, 0.6667, 0.1052], ["Ga", 0.3333, 0.1667, 0.1052], ["Ga", 0.5, 0.5, 0.1052], ["Ga", 0.6667, 0.8333, 0.1052], ["Ga", 0.5, 0.0, 0.1052], ["Ga", 0.6667, 0.3333, 0.1052], ["Ga", 0.8333, 0.6667, 0.1052], ["Ga", 0.8333, 0.1667, 0.1052], ["N", 0.1667, 0.6667, 0.1181], ["N", 0.3333, 1.0, 0.1181], ["N", 0.1667, 0.1667, 0.1181], ["N", 0.3333, 0.5, 0.1181], ["N", 0.5, 0.8333, 0.1181], ["N", 0.5, 0.3333, 0.1181], ["N", 0.6667, 0.6667, 0.1181], ["N", 0.8333, 1.0, 0.1181], ["N", 0.6667, 0.1667, 0.1181], ["N", 0.8333, 0.5, 0.1181], ["N", 0.0, 0.8333, 0.1181], ["N", 1.0, 0.3333, 0.1181], ["Ga", 0.1667, 0.6667, 0.1578], ["Ga", 0.3333, 1.0, 0.1578], ["Ga", 0.1667, 0.1667, 0.1578], ["Ga", 0.3333, 0.5, 0.1578], ["Ga", 0.5, 0.8333, 0.1578], ["Ga", 0.5, 0.3333, 0.1578], ["Ga", 0.6667, 0.6667, 0.1578], ["Ga", 0.8333, 1.0, 0.1578], ["Ga", 0.6667, 0.1667, 0.1578], ["Ga", 0.8333, 0.5, 0.1578], ["Ga", 0.0, 0.8333, 0.1578], ["Ga", 1.0, 0.3333, 0.1578], ["N", 0.0, 0.5, 0.1707], ["N", 0.1667, 0.8333, 0.1707], ["N", 0.0, 0.0, 0.1707], ["N", 0.1667, 0.3333, 0.1707], ["N", 0.3333, 0.6667, 0.1707], ["N", 0.3333, 0.1667, 0.1707], ["N", 0.5, 0.5, 0.1707], ["N", 0.6667, 0.8333, 0.1707], ["N", 0.5, 0.0, 0.1707], ["N", 0.6667, 0.3333, 0.1707], ["N", 0.8333, 0.6667, 0.1707], ["N", 0.8333, 0.1667, 0.1707], ["Ga", 0.0, 0.5, 0.2104], ["Ga", 0.1667, 0.8333, 0.2104], ["Ga", 0.0, 0.0, 0.2104], ["Ga", 0.1667, 0.3333, 0.2104], ["Ga", 0.3333, 0.6667, 0.2104], ["Ga", 0.3333, 0.1667, 0.2104], ["Ga", 0.5, 0.5, 0.2104], ["Ga", 0.6667, 0.8333, 0.2104], ["Ga", 0.5, 0.0, 0.2104], ["Ga", 0.6667, 0.3333, 0.2104], ["Ga", 0.8333, 0.6667, 0.2104], ["Ga", 0.8333, 0.1667, 0.2104], ["N", 0.1667, 0.6667, 0.2233], ["N", 0.3333, 1.0, 0.2233], ["N", 0.1667, 0.1667, 0.2233], ["N", 0.3333, 0.5, 0.2233], ["N", 0.5, 0.8333, 0.2233], ["N", 0.5, 0.3333, 0.2233], ["N", 0.6667, 0.6667, 0.2233], ["N", 0.8333, 1.0, 0.2233], ["N", 0.6667, 0.1667, 0.2233], ["N", 0.8333, 0.5, 0.2233], ["N", 0.0, 0.8333, 0.2233], ["N", 1.0, 0.3333, 0.2233], ["H", 0.3333, 1.0, 0.244], ["H", 0.1667, 0.1667, 0.244], ["H", 0.3333, 0.5, 0.244], ["H", 0.5, 0.8333, 0.244], ["H", 0.6667, 0.6667, 0.244], ["H", 0.6667, 0.1667, 0.244], ["H", 0.8333, 0.5, 0.244], ["H", 0.0, 0.8333, 0.244], ["H", 1.0, 0.3333, 0.244], ["O", 0.1357, 0.7288, 0.8419], ["O", 0.6341, 0.0845, 0.7777], ["La", 0.8556, 0.102, 0.6306], ["O", 0.8675, 0.3195, 0.9109], ["La", 0.0107, 0.6527, 0.7001], ["O", 0.5845, 0.2169, 0.8964], ["Sr", 0.7713, 0.4553, 0.8894], ["O", 0.8876, 0.3995, 0.7886], ["O", 0.1474, 0.3329, 0.6081], ["O", 0.0892, 0.644, 0.9024], ["O", 0.6796, 0.9556, 0.9114], ["La", 0.8418, 0.0859, 0.7645], ["O", 0.259, 0.8529, 0.7119], ["O", 0.8797, 0.8051, 0.9144], ["La", 0.3554, 0.388, 0.9211], ["La", 0.64, 0.2442, 0.8111], ["O", 0.1466, 0.5409, 0.7012], ["La", 0.4002, 0.1213, 0.8681], ["O", 0.9942, 0.6314, 0.6528], ["La", 0.4111, 0.0066, 0.6327], ["O", 0.2897, 0.2821, 0.7106], ["O", 0.338, 0.4419, 0.7961], ["La", 0.385, 0.7208, 0.6937], ["O", 0.364, 0.3187, 0.8715], ["O", 0.8552, 0.2543, 0.7292], ["O", 0.3429, 0.8504, 0.787], ["La", 0.3176, 0.3011, 0.6327], ["O", 0.9965, 0.8662, 0.6849], ["O", 0.9858, 0.5827, 0.9647], ["La", 0.7425, 0.625, 0.9466], ["O", 0.5363, 0.2003, 0.7215], ["La", 0.0982, 0.3848, 0.7977], ["La", 0.2143, 0.9475, 0.8027], ["La", 0.6591, 0.1686, 0.9365], ["O", 0.5727, 0.4782, 0.7448], ["O", 0.7086, 0.8562, 0.793], ["La", 0.4811, 0.4617, 0.8295], ["O", 0.5836, 0.9406, 0.71], ["La", 0.9223, 0.0343, 0.9321], ["La", 0.0509, 0.8169, 0.8789], ["O", 0.3628, 0.802, 0.6546], ["La", 0.8911, 0.9192, 0.8246], ["O", 0.9715, 0.1507, 0.8088], ["O", 0.7674, 0.8799, 0.6452], ["La", 0.757, 0.3843, 0.7479], ["O", 0.6662, 0.3601, 0.9615], ["O", 0.4198, 0.2194, 0.8177], ["La", 0.7751, 0.4466, 0.6386], ["La", 0.0728, 0.4595, 0.9334], ["La", 0.3418, 0.3002, 0.7601], ["O", 0.4657, 0.979, 0.9609], ["O", 0.3157, 0.5622, 0.9095], ["La", 0.6962, 0.1745, 0.6916], ["O", 0.7184, 0.8219, 0.9633], ["O", 0.3237, 0.5113, 0.6545], ["O", 0.9501, 0.4505, 0.6065], ["La", 0.5437, 0.4346, 0.6978], ["O", 0.492, 0.6974, 0.8488], ["O", 0.1461, 0.4228, 0.8453], ["La", 0.7857, 0.8898, 0.6939], ["O", 0.1798, 0.343, 0.96], ["O", 0.3824, 0.6918, 0.604], ["O", 0.5497, 0.0437, 0.8406], ["O", 0.6774, 0.498, 0.8016], ["La", 0.1179, 0.2097, 0.8624], ["O", 0.5045, 0.5273, 0.9616], ["La", 0.9054, 0.5819, 0.8198], ["O", 0.9045, 0.1447, 0.677], ["O", 0.1869, 0.8386, 0.6082], ["O", 0.9941, 0.0145, 0.6066], ["La", 0.0827, 0.317, 0.7094], ["La", 0.6871, 0.7694, 0.883], ["Sr", 0.755, 0.1456, 0.8728], ["O", 0.8824, 0.6129, 0.7404], ["O", 0.2558, 0.9661, 0.9002], ["La", 0.7561, 0.698, 0.764], ["O", 0.2784, 0.6721, 0.9634], ["La", 0.2486, 0.6271, 0.8679], ["O", 0.7668, 0.4281, 0.6893], ["Sr", 0.4951, 0.7658, 0.9404], ["O", 0.4726, 0.4758, 0.6036], ["O", 0.845, 0.1616, 0.9616], ["Sr", 0.196, 0.835, 0.9418], ["La", 0.5179, 0.8607, 0.8126], ["O", 0.2838, 0.0788, 0.658], ["O", 0.8203, 0.6978, 0.8543], ["O", 0.6746, 0.0079, 0.5911], ["La", 0.1835, 0.5842, 0.6312], ["O", 0.0567, 0.9754, 0.9644], ["O", 0.7787, 0.37, 0.8467], ["La", 0.2165, 0.0344, 0.7027], ["O", 0.5832, 0.6719, 0.6882], ["O", 0.6149, 0.5573, 0.9093], ["La", 0.5545, 0.6545, 0.6361], ["O", 0.1087, 0.2814, 0.7558], ["O", 0.8146, 0.6571, 0.6091], ["La", 0.4405, 0.9836, 0.7455], ["O", 0.2804, 0.0635, 0.7599], ["O", 0.9667, 0.7983, 0.7962], ["O", 0.5628, 0.4429, 0.6513], ["O", 0.3912, 0.1706, 0.604], ["O", 0.1086, 0.225, 0.9076], ["O", 0.6749, 0.1777, 0.6437], ["La", 0.0017, 0.841, 0.6352], ["O", 0.8703, 0.0007, 0.8669], ["O", 0.8429, 0.9117, 0.7396], ["O", 0.1354, 0.0087, 0.8451]]}, "definitions": "The barrier for holes is the channel's valence edge less the insulator's, and that for electrons is the insulator's conduction edge less the channel's. By our own rule, the glass's valence edge passes over one filled level for every 20 anions, which in oxides usually puts it 0.2 to 0.7 eV under the highest, and with nitrogen can put it further. Its conduction edge passes over up to as many empty levels that are spread over fewer than ten atoms.", "notes_on_the_results": {"caveats": ["Half or more of this design's stacks partly crystallised, so its mean barriers aren't those of a wholly amorphous insulator."]}, "run_times": ["r²SCAN and HSE06 on the channel's crystal (4 atoms): 11 s on 16 vCPUs (Intel Xeon).", "melt, quench and vibrations of the glass with PET-MAD, 6 runs (93 atoms): 1,514 to 1,642 s each on 4 vCPUs (AMD EPYC).", "r²SCAN relaxation of the glass in the DFT code, 6 runs (93 atoms): 165 to 1,077 s each on 16 vCPUs (AMD EPYC, Intel Xeon).", "levels of the glass in the DFT code, once with HSE06 and twice with dielectric-dependent PBE0, 6 runs (93 atoms): 235 to 712 s each on 16 vCPUs (AMD EPYC, Intel Xeon).", "melt and quench of the insulator on the channel with PET-MAD, 10 runs (275 atoms): 973 to 1,968 s each on 16 vCPUs (AMD EPYC).", "r²SCAN relaxation of the stack in the DFT code, 10 runs (365 atoms): 552 to 1,121 s each on 16 vCPUs (AMD EPYC, Intel Xeon)."]}